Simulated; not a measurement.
{"formula": "Cu3Fe4(PO4)6", "space_group": "P-1", "property": "Bader charges", "method": {"name": "r²SCAN+U (U = 3 eV on Cu and 2.5 eV on Fe), with Bader's analysis of the density", "program": "our DFT code", "known_error": "In our tests on over 100 crystals, our DFT code's and VASP's mean charges of an element differed by 0.01 e in the median, and by about 0.3 e at most, in perchlorates, where our DFT code's match a calculation with all the electrons."}, "notes": ["Sites are numbered by element in the order of the structure's list, and are given only where an element's atoms differ by 0.05 e or more.", "A Bader charge is not an oxidation state: in a salt it's usually smaller, and in an alloy it also counts how the atoms share the space.", "Our own script averages the atoms' charges, and gives any maximum of the density on a bond between two like atoms of a non-metal or metalloid to those atoms.", "The remaining notes are on the crystal's structure and ground state.", "In our tests on ten oxides and oxychlorides of divalent Cu, the gap in r²SCAN with a U missed measured ones by 0.4 eV on average, and was from 1.0 too narrow to 0.4 too wide.", "r²SCAN+U can choose the wrong magnetic order, or give one to a crystal that really has none.", "Where Cu is beyond divalent, the gap and the moments can be false: r²SCAN with a U gave both to LaCuO₃, whose films are paramagnetic metals (Wang et al., arXiv:2504.07369, 2025)."], "structure": {"cell": {"a": 6.271, "b": 7.88, "c": 9.345, "alpha": 105.6, "beta": 107.06, "gamma": 100.91}, "sites": [["Cu", "1a", 0, 0, 0], ["Cu", "2i", 0.2608, 0.8006, 0.2682], ["Fe", "2i", 0.0463, 0.7206, 0.5225], ["Fe", "2i", 0.3878, 0.4481, 0.118], ["P", "2i", 0.0935, 0.6002, 0.8341], ["P", "2i", 0.2322, 0.1469, 0.7728], ["P", "2i", 0.4044, 0.2285, 0.3765], ["O", "2i", 0.0215, 0.1966, 0.6725], ["O", "2i", 0.0686, 0.5552, 0.6567], ["O", "2i", 0.1221, 0.5289, 0.1592], ["O", "2i", 0.1146, 0.7967, 0.92], ["O", "2i", 0.2063, 0.9461, 0.7031], ["O", "2i", 0.2298, 0.1947, 0.9456], ["O", "2i", 0.2502, 0.2745, 0.471], ["O", "2i", 0.2911, 0.0359, 0.2468], ["O", "2i", 0.3096, 0.5432, 0.9163], ["O", "2i", 0.3585, 0.753, 0.5009], ["O", "2i", 0.4413, 0.3637, 0.2887], ["O", "2i", 0.4631, 0.2636, 0.7753]], "relaxed_in": "r²SCAN+U (U = 3 eV on Cu and 2.5 eV on Fe)", "starting_structure": "a calculated one from the Open Quantum Materials Database"}, "values": {"mean_charges_e": {"Cu": 1.36, "Fe": 2.04, "P": 3.89, "O": -1.48}, "charges_of_unlike_sites_e": {"Cu1": 1.41, "Cu2": 1.33}, "mean_basin_volumes_Å3": {"Cu": 10.0, "Fe": 7.6, "P": 2.8, "O": 13.6}}, "ground_state": {"method": "r²SCAN+U", "program": "our DFT code", "energy_above_hull_meV_per_atom": 0, "magnetic_order": "antiferromagnetic"}, "run_times": {"this_property": ["Our DFT code, r²SCAN+U single point with Bader charges (74 atoms, 48 k-points, spin-polarised): 5.2 min on 16 vCPUs (AMD EPYC)."]}}